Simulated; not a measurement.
{"formula": "Cu2SnS3", "space_group": "Cc", "property": "the band gap in LAK, TASK, mTASK or HLE17, semilocal stand-ins for a hybrid", "method": {"name": "a meta-GGA made for gaps, starting from the crystal as relaxed in r²SCAN", "program": "VASP 6.6.1", "settings": {"functional": "TASK"}, "run_in": "TASK", "in_general": "Each meta-GGA is self-consistent on the ground state's structure and magnetic order, without spin–orbit coupling. In our tests against measured gaps, mean errors for s–p semiconductors and wide-gap insulators were: TASK +0.1 and −0.5 eV, mTASK +0.4 and +0.5, LAK −0.2 and −2.4, HLE17 −0.3 and −1.7, and r²SCAN −0.6 and −2.5. All were low for oxides with empty d shells, and TASK averaged −0.7 in oxides and fluorides. VASP gives the levels, and our own scripts find the band edges. Any check in GPAW calls Libxc through a wrapper of our own for LAK and HLE17, and makes some of its PAW files afresh."}, "values": {"band_gap_in_TASK_in_eV": 0.16, "excess_of_the_least_direct_gap_over_the_band_gap_in_TASK_in_eV": 0}, "structure": {"cell": {"a": 6.642, "b": 11.502, "c": 6.665, "beta": 109.64}, "sites": [["Cu", "4a", 0, 0.0819, 0], ["Cu", "4a", 0.0098, 0.2477, 0.4995], ["Sn", "4a", 0.0211, 0.4072, 0.0168], ["S", "4a", 0.371, 0.0904, 0.1171], ["S", "4a", 0.3756, 0.2606, 0.6352], ["S", "4a", 0.4062, 0.4155, 0.1353]], "relaxed_in": "r²SCAN", "starting_structure": "a measured one from the Crystallography Open Database"}, "notes_on_the_results": {"notes": ["Band gap in TASK, by VASP, on the structure that r²SCAN gave: 0.16 eV, direct, at Γ.", "Band gap in r²SCAN itself, by our DFT code in the ground state: none, or under 0.05 eV, as the valence and conduction bands touch or nearly do. The valence bands' top is at a point near k = (0, 0.15, 0), and the conduction bands' bottom at Γ. Here k is in the reciprocal axes of the conventional cell."]}, "run_times": {"this_calculation": ["VASP, TASK ground state and band-edge search (12 atoms, 96 k-points): 16 min on 16 vCPUs (AMD EPYC)."]}}